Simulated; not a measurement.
{"formula": "WCr4Ga", "space_group": "F-43m", "property": "optical response and colour of a metal", "method": {"name": "r²SCAN", "program": "dft", "known_error": "In our tests on 21 metals, its reflectance near 633 nm missed the measured one by 4 percentage points in the median, but by 19 to 28 in copper, TiN and AuAl₂, and in an earlier test by 38 in VN."}, "notes": ["The spectrum is that of independent particles, without local fields or spin–orbit coupling. The free electrons' damping isn't calculated, but taken as 0.1 eV. The transitions between bands are smeared by 0.1 eV, and their lifetimes, which would smooth peaks and dips, are left out.", "A reflectance is a flat surface's at normal incidence, and the colour is that of its mirror reflection in daylight. They and ε are means over polarisations. The film is free-standing and has that mean ε, and the sunlight is AM1.5G. The sphere is far smaller than the wavelength, and a value for a range is a mean over photon energy. The dip is the lowest clear local minimum from 390 to 750 nm, and its place is only rough.", "The lowest plasmon is taken as the first energy at which ε₁ rises through zero with an ε₂ under 2, or under 5 if that zero is sharp. The strongest peak of energy loss can lie far higher. Over 8 eV ε₁ often grazes zero, so the plasmon can be many eV wide, and another zero could have counted. Its energy hasn't been tested against measurement.", "The remaining notes are on the crystal's structure and ground state.", "r²SCAN puts the magnetic metals Cr, Fe and Co too low in energy beside many of their compounds, so one that has been made can seem unstable, most of all where that element is among its competing phases."], "values": {"unscreened_plasma_energy_of_free_electrons_eV": 4.65, "lowest_plasmon_eV": 18.47, "interband_onset_eV": null, "reflectance_percent": {"450 nm": 62, "550 nm": 60, "633 nm": 62, "650 nm": 65}, "permittivity_at_633_nm": {"ε1": -2.7, "ε2": 32}, "dip_in_reflectance": {"wavelength_nm": 570, "reflectance_percent": 58}, "interband_ε2": {"0.5 eV": 29, "0.75 eV": 15, "1 eV": 27, "1.25 eV": 46, "1.5 eV": 63, "2 eV": 31, "3 eV": 22, "5 eV": 18}, "plasmonic_quality_−ε1/ε2_at_633_nm": 0.08, "colour_CIELAB": {"L*": 82, "a*": -1, "b*": -1, "C*": 2}, "sunlight_absorbed_by_an_opaque_piece_percent": 38, "daylight_through_a_10_nm_film_percent": 12, "absorption_of_a_small_sphere_in_water_um2_per_um3": {"400 to 700 nm": 8.9, "700 to 1350 nm": 2.1}, "mean_interband_ε2_from_800_to_2500_nm": 34}, "structure": {"cell": {"a": 6.716}, "sites": [["W", "4a", 0, 0, 0], ["Cr", "16e", 0.6247, 0.6247, 0.6247], ["Ga", "4c", 0.25, 0.25, 0.25]], "relaxed_in": "r²SCAN", "starting_structure": "a calculated one from the Alexandria database"}, "ground_state": {"method": "r²SCAN", "program": "dft", "energy_above_hull_meV_per_atom": 292, "magnetic_order": "none"}, "notes_on_the_results": {"notes": ["The mean ε₁ first rises through zero at 0.71 eV, but with an ε₂ of 22 that is too damped to count as a plasmon. The lowest zero that is sharp, or has little loss, is the plasmon at 18.47 eV.", "Up to 8 eV, the mean ε₂ of the transitions between bands has local peaks of 63 at 1.5 eV and 38 at 2.4 eV. It is already over 1 at 0.3 eV, the lowest energy that is looked at, so no onset is given. A clear window, in which it stays under 1 just above the plasmon, is looked for only where the plasmon lies under 5 eV.", "The absorption of a small sphere of it in water has no strong, clear peak between 0.5 and 5 eV, but rises to 30 μm² per μm³ by 5 eV. The sphere's plasmon needs ε₁ near −3.5 and a small ε₂."]}, "run_times": {"this_property": ["r²SCAN single point with independent-particle optics (6 atoms, 9×9×9 k-mesh, 93 bands, k·p interpolation between the k-points): 35 s on 4 vCPUs (AMD EPYC)."]}}